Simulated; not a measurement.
{"formula": "Ga2SiSe", "space_group": "I-42d", "property": "relaxed structure and formation energy", "method": {"name": "r²SCAN", "program": "dft", "known_error": "On compounds other than oxides and halides in our tests, it missed measured formation enthalpies by 0.06 eV per atom and volumes by 1.6% on average. Its competing phases and elements may have used one too. Put on one zero, their energies agreed within 0.13 meV per atom in nine of ten, but about one magnetic run in fifty ended in another state."}, "notes": ["A learned potential took the relaxation's first steps, and DFT finished it. No distortion of lower symmetry was looked for, except any that an order of spins or orbitals brings, so the crystal may be unstable against one.", "The hull is built from a list of measured and predicted phases of these elements, in the same method. Most of those were relaxed by a learned potential and then loosely by DFT, which in a few left the potential's cell as it was.", "The formation energy is relative to α-Ga, diamond Si and trigonal Se.", "Our list of phases has no other structure of this formula, so none was compared.", "The gap in r²SCAN is typically 20 to 30% too narrow, by our tests."], "values": {"formation_energy_eV_per_atom": -0.31, "energy_above_hull_meV_per_atom": 37, "cohesive_energy_eV_per_atom": 3.53, "band_gap_eV": 1.39, "gap_is_direct": false, "least_direct_gap_eV": 1.49, "density_g_per_cm3": 4.42, "volume_Å3_per_atom": 23.14, "magnetic_order": "none", "dimensions_of_bonding": 3, "is_polar": false, "nearest_neighbours_Å": {"Ga–Si": 2.38, "Ga–Se": 2.56}, "neighbours": {"Ga": "2 Si at 2.38 Å and 2 Se at 2.56 Å", "Si": "4 Ga at 2.38 Å [tetrahedron]", "Se": "4 Ga at 2.56 Å [SeGa₄ tetrahedron]"}, "shortest_distances_of_other_pairs_Å": {"Ga–Ga": 3.81}, "lowest_mixture_of_other_formulas": [{"formula": "GaSe", "space_group": "P6_3/mmc", "share_of_atoms": 0.5, "formation_energy_eV_per_atom": -0.693, "structure_is_from": "the Materials Project"}, {"formula": "Ga", "share_of_atoms": 0.25}, {"formula": "Si", "share_of_atoms": 0.25}], "energy_above_that_mixture_meV_per_atom": 37}, "structure": {"cell": {"a": 5.679, "c": 11.481}, "sites": [["Ga", "8d", 0.2233, 0.25, 0.125], ["Si", "4a", 0, 0, 0], ["Se", "4b", 0, 0, 0.5]], "relaxed_in": "r²SCAN", "before_relaxation": {"source": "a calculated one from the Alexandria database", "space_group": "I-42d", "cell": {"a": 5.744, "c": 11.614}, "sites": [["Ga", "8d", 0.2223, 0.25, 0.125], ["Si", "4a", 0, 0, 0], ["Se", "4b", 0, 0, 0.5]]}}, "notes_on_the_results": {"notes": ["No moments survive from a start with parallel spins.", "The band gap is indirect, from Γ to the zone-boundary point k = (0.5, 0.5, 0). The least direct gap lies at Γ. Here k is in the reciprocal axes of the conventional cell."]}, "run_times": {"relaxation_and_ground_state": ["The learned potential PET-MAD, first guess at the structure, which DFT may not use (8 atoms): 10 s on 4 vCPUs (AMD EPYC).", "r²SCAN single point, 2 runs (8 atoms): 12 s (200 k-points) and 13 s (75 k-points, spin-polarised) on 4 vCPUs (AMD EPYC).", "r²SCAN relaxation (8 atoms, 75 k-points, 4 steps): 8 s on 4 vCPUs (AMD EPYC).", "r²SCAN single point with band energies, 3 runs (8 atoms, 75 k-points): from 5 s (bands at 5 k-points) to 14 s (bands at 38 k-points) on 4 vCPUs (AMD EPYC), summing to 28 s.", "Together these used 4.7 vCPU-minutes."]}}